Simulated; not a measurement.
{"formula": "Fe4Ni3", "space_group": "I4/mmm", "property": "relaxed structure and formation energy", "method": {"name": "r²SCAN", "program": "dft", "known_error": "On magnetic metals in our tests, it missed measured formation enthalpies by 0.08 eV per atom and volumes by 2% on average. Its competing phases and elements may have used any of our builds. Put on one zero, their energies agreed within 0.13 meV per atom in nine of ten, but about one magnetic run in fifty ended in another state."}, "notes": ["A learned potential took the relaxation's first steps, and DFT finished it. No distortion of lower symmetry was looked for, except any that an order of spins or orbitals brings, so the crystal may be unstable against one.", "The hull is built from a list of measured and predicted phases of these elements, in the same method. Most of those were relaxed by a learned potential and then loosely by DFT, which in a few left the potential's cell as it was.", "In our tests the cohesive energies of 22 transition metals missed by 0.4 eV per atom on average, and a compound carries its elements' errors in proportion.", "The states at the Fermi level are averaged over about 0.1 eV.", "A label such as Fe1 counts that element's sites, in the structure's order.", "The formation energy is relative to ferromagnetic bcc Fe and ferromagnetic fcc Ni.", "r²SCAN puts the magnetic metals Cr, Fe and Co too low in energy beside many of their compounds, so one that has been made can seem unstable, most of all where that element is among its competing phases. In our tests, the formation energies of CoSb, Co₂P, Zr₂Co, HfCo₂, FeGe, FeSi and Cr₃Si lay about 0.1 to 0.2 eV per atom above measured ones, but those of Pt's alloys with Cr or Fe (CrPt₃, FePt, FePt₃ and Fe₃Pt) lay about as far below.", "r²SCAN can give a metal moments that are too large, or that the real one lacks, and can choose the wrong order."], "caution": "Some of these results are doubtful; see the notes after them.", "structure": {"cell": {"a": 2.84, "c": 19.83}, "sites": [["Fe", "4e", 0, 0, 0.1469], ["Fe", "4e", 0, 0, 0.4277], ["Ni", "2a", 0, 0, 0], ["Ni", "4e", 0, 0, 0.2865]], "relaxed_in": "r²SCAN", "before_relaxation": {"source": "a calculated one from the Alexandria database", "space_group": "I4/mmm", "cell": {"a": 2.915, "c": 19.049}, "sites": [["Fe", "4e", 0, 0, 0.1465], ["Fe", "4e", 0, 0, 0.4273], ["Ni", "2a", 0, 0, 0], ["Ni", "4e", 0, 0, 0.2861]]}}, "values": {"formation_energy_eV_per_atom": -0.021, "energy_above_hull_meV_per_atom": 73, "cohesive_energy_eV_per_atom": 4.68, "band_gap_eV": 0.0, "states_at_fermi_level_per_eV_per_atom": 0.94, "unenhanced_sommerfeld_coefficient_mJ_per_K2_per_mol_of_atoms": 2.22, "density_g_per_cm3": 8.29, "volume_Å3_per_atom": 11.42, "magnetic_order": "ferromagnetic", "kind_of_order_is_decided_in_this_method": true, "net_moment_μB_per_formula_unit": 13.76, "dimensions_of_bonding": 3, "is_polar": false, "nearest_neighbours_Å": {"Fe–Ni": 2.4}, "neighbours": {"Fe1": "6 Ni (4 at 2.40, 1 at 2.77 and 1 at 2.91 Å) and 8 Fe (4 at 2.49 and 4 at 2.84 Å)", "Fe2": "5 Ni (4 at 2.47 and 1 at 2.80 Å) and 9 Fe (4 at 2.49, 4 at 2.84 and 1 at 2.87 Å)", "Ni1": "10 Fe (8 at 2.47 and 2 at 2.91 Å) and 4 Ni at 2.84 Å", "Ni2": "6 Fe (4 at 2.40, 1 at 2.77 and 1 at 2.80 Å) and 8 Ni (4 at 2.48 and 4 at 2.84 Å)"}, "lowest_mixture_of_other_formulas": [{"formula": "FeNi", "space_group": "P4/mmm", "share_of_atoms": 0.816, "formation_energy_eV_per_atom": -0.105, "structure_is_from": "the Materials Project"}, {"formula": "Fe8Ni", "space_group": "I4/mmm", "share_of_atoms": 0.184, "formation_energy_eV_per_atom": -0.044, "structure_is_from": "Alexandria"}], "energy_above_that_mixture_meV_per_atom": 73}, "notes_on_the_results": {"notes": ["In a separate calculation of its elastic constants at 0 K, a strain lowered the structure's energy, so it came out mechanically unstable. These values are for it undistorted.", "Another structure of this formula, one from Alexandria in space group P-1, lies 43 meV per atom below the crystal. That structure has a formation energy of −0.064 eV per atom and 11.3 Å³ per atom, and is listed with 14 atoms in its primitive cell. On its own mesh of k-points, that structure's gap is zero in r²SCAN."]}, "run_times": {"relaxation_and_ground_state": ["The learned potential PET-OMat, first guess at the structure, which DFT may not use (7 atoms): 8 s on 4 vCPUs (AMD EPYC).", "r²SCAN single point, 14 runs: from 7 s (7 atoms, 675 k-points, light settings) to 26 s (14 atoms, 288 k-points, spin-polarised, light settings) on 4 vCPUs (AMD EPYC), summing to 3.7 min.", "r²SCAN single point, 11 runs (spin-polarised): from 11 s (14 atoms, 288 k-points, light settings) to 27 s (14 atoms, 540 k-points) on 16 vCPUs, summing to 3.0 min.", "r²SCAN relaxation, 3 runs (spin-polarised): from 15 s (7 atoms, 484 k-points, 8 steps) to 28 s (14 atoms, 576 k-points, 6 steps) on 16 vCPUs (AMD EPYC), summing to 67 s.", "r²SCAN single point with band energies (7 atoms, 1,152 k-points, bands at 245 k-points, spin-polarised): 15 s on 16 vCPUs (AMD EPYC).", "Together these used 86 vCPU-minutes."]}}